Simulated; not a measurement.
{"formula": "V5Ga2Si", "space_group": "I4/mcm", "property": "magnetic ground state among collinear orders", "method": {"name": "r²SCAN", "program": "dft", "known_error": "On metals of V to Ni other than oxides and halides in our tests, it told rightly whether a magnet has a net moment or is an antiferromagnet in 82 of 96, made strong magnets' net moments 14% too large on average, and gave moments to 13 of 22 that have no magnetic order. Its competing phases and elements may have used any of our builds. Put on one zero, their energies agreed within 0.13 meV per atom in nine of ten, but about one magnetic run in fifty ended in another state."}, "notes": ["The moments are spins alone, and a site's is that within a sphere whose radius is about 0.4 of its atom's shortest bond.", "A label such as V1 counts that element's sites, in the structure's order.", "Plain r²SCAN's moments in the antiferromagnetic metals that we tested were about right where the measured ones are large, but 1 to 2 μB too high where those are about 2 μB or less. Plain r²SCAN also gives moments, small or large, to many metals that have no magnetic order.", "r²SCAN's large moments on V made several metals' volumes over 5% too large in our tests."], "caution": "Some of these results are doubtful; see the notes after them.", "values": {"magnetic_order": "antiferromagnetic", "kind_of_order_is_decided_in_this_method": true, "net_moment_μB_per_formula_unit": 0.0, "site_moments_μB": {"V1": [1.52, -1.52], "V2": [0.76, -0.76], "Ga": [0.03, -0.03]}, "list_of_orders": [{"order": "the ground state's order (spins opposed in all of the V2–V2 pairs at 2.49 Å)", "energy_meV_per_magnetic_atom": -14.3}, {"order": "no moments", "energy_meV_per_magnetic_atom": 0}]}, "structure": {"cell": {"a": 6.371, "c": 10.885}, "sites": [["V", "4c", 0, 0, 0], ["V", "16l", 0.1641, 0.6641, 0.1609], ["Ga", "8h", 0.3651, 0.8651, 0], ["Si", "4a", 0, 0, 0.25]], "relaxed_in": "r²SCAN", "starting_structure": "a calculated one from the Alexandria database"}, "ground_state": {"method": "r²SCAN", "program": "dft", "energy_above_hull_meV_per_atom": 67}, "notes_on_the_results": {"notes": ["By their coarse meshes of k-points, the list's energies can be several meV off.", "Spins are opposed in all of the V2–V2 pairs at 2.48 Å and in all at 2.85 Å. The spins form alternating (001) layers, 1.8 to 1.9 Å apart. Only some starts reach its moments, and DFT often gives such a metal moments that the real one lacks, so this one's may not be real.", "This is the lowest state found from ten collinear starts. The list's distances and energies, per V, are from rougher runs with fewer k-points, on the structure relaxed from parallel spins. With the two compared states relaxed and with the full k-points, this state lies 20 meV per V below the state without moments."]}}